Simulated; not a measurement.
{"film": "amorphous In–Ga–Zn oxide (In:Ga:Zn = 1:2:1)", "defect": "one added H", "method": "Plane-wave PAW DFT in VASP 6.6.1, with the potentials In_d, Ga_d_GW, Zn, O and H, at 450 eV, in a periodic amorphous cell of about 72 metal atoms, made self-consistent at the one k-point (¼, ¼, ¼). Each run begins with a rough one in PBEsol, which in a charged cell gives a BRMIX warning, as it starts from neutral atoms. Every run is a single point at a structure that r²SCAN relaxed in our DFT code, in a cell that a learned potential had quenched. A defect's structure is a minimum from a search about one site. It needn't be the lowest there, nor its charge the stable one. The cell has one defect for about 100 O, and a uniform background cancels any charge. Its O are matched to the perfect film's by the least movement, which also names any vacant site, and a distance from the defect is from the nearest of that site and its H. r²SCAN and LAK are meta-GGAs, and HSE06 is a screened hybrid. A shift is a core electron's binding energy, as XPS sees it, less its element's mean in the perfect cell. An initial-state shift has no hole, and is that of the depth of r²SCAN's 1s level, for the metals too. A shift with the hole comes from the cost in total energy of taking an electron from one atom's O 1s, In 3d, Ga 2p or Zn 2p shell and out of the cell, while the valence electrons relax, without spin, and the atoms and the other core electrons are held. That cost less the 1s level's depth is set against its mean over eight O, or two atoms of that metal, drawn at random from the perfect cell, and the difference is added to the initial-state shift. A defect's cell is aligned with the perfect one on the levels of the half of the atoms that lie furthest from the defect. The atoms described are any hydroxyl's O, the nearest metal to any H on metal and, where electrons are trapped, the nearby metal or pair of metals whose spheres gain most s electrons in r²SCAN. Beside an H, those must also match the metals that hold the electrons in our DFT code. If that leaves no O or no metal, the most changed one is added, which is that within 4 Å whose 1s level the defect moves most, up or down. In, Ga and Zn count as bonded to O within 2.65, 2.35 and 2.5 Å, and to H within 2.45, 2.2 and 2.25, and H to O within 1.3.", "film's_making": "The film is modelled by 8 cubic, periodic and stoichiometric cells of 171 atoms, with no surface and no hydrogen of their own. A learned potential cooled each from a melt, at 10 K/ps from 1,900 to 700 K, at no pressure. r²SCAN relaxed the cells to zero pressure, though a cube keeps a shear stress of about 1 GPa, and aged them: it put a vacancy (neutral, and +2) or a proton at each O, or a hydride beside each metal atom, relaxed, undid that and relaxed again, and kept any form that was over 0.04 eV lower with no O–O or metal–metal bond. A wider search can still find lower ones. A sputtered or ALD film isn't made so, and its structure may differ.", "known_errors": "An initial-state shift can have the wrong sign beside a defect: in our first 450 or so defects, r²SCAN's hole added 0.4 to 1.0 eV at a hydroxyl, and took 0.3 to 1.0 eV from a metal with trapped electrons, 0.2 ± 0.1 from a hydride's metal and 0.1 ± 0.2 from an O beside a vacancy. Beside a charged defect that was alone, with no free carriers, the shifts would be roughly 0.2 eV higher for each positive charge and lower for each negative one, which can be 100% of them, and that isn't added. The few drawn atoms leave the zero of the shifts with a hole unsure by about 0.04 eV, or 8% of a shift of 0.5 eV. In five defects' cells, a cutoff of 600 eV or four k-points moved r²SCAN's shifts by at most 0.01 eV, or 2% of their mean size. Between gases, such shifts were within about 5% of those of PySCF with all electrons, though each metal had only two or three gases. No larger cell was tried, and no second code has repeated a film.", "lab_check": "Against hydroxyls' measured O 1s shifts in eight crystalline hydroxides and oxyhydroxides, r²SCAN's were 14% (0.16 eV) off on average, mostly too small, which passes our bar of 25%. LAK's and HSE06's were 12% off. In amorphous InGaZnO₄, ZnGa₂O₄ and ZnAl₂O₄, seven separations of O 1s from a metal's line, less the same in that metal's own oxide, were 92% (0.23 eV) off in r²SCAN, which misses that bar, though the sources themselves scatter by 0.1 to 0.3 eV. The shifts of metal–metal bonds in GaSe and InSe had the right sign and were 33% too small, but are too few for a test. No shift at a vacancy or a hydride was checked.", "series": "XPS shifts: added H atoms in amorphous In–Ga–Zn oxide (In:Ga:Zn = 1:2:1)", "cell": {"name": "cell 2, site 98", "atoms_with_no_defect": "In18 Ga36 Zn18 O99", "side_Å": 12.88, "film's_density_g/cm³": 5.66}, "charge": "+1", "hydrogen_is": "a hydroxyl", "atoms_within_4_Å_of_the_defect_or_described_below,_by_their_numbers_in_this_cell,_xyz_in_Å": "H 171: 0.00 0.00 0.00; O 98: -0.25 -0.39 -0.89; O 87: 0.81 0.96 0.95; Ga 20: -1.94 -1.00 -1.30; Ga 49: 0.56 2.48 -0.16; In 15: 1.30 -1.66 -1.55; O 146: -1.17 -1.49 1.84; O 151: 2.42 -1.29 0.40; Ga 40: 2.54 0.22 1.36; O 100: -1.23 2.60 -0.47; O 82: -3.06 0.46 -1.09; Ga 41: -0.79 -3.11 0.86; O 164: -1.99 -2.66 -0.57; O 95: 1.32 0.10 -3.13; O 112: 0.76 -3.33 -0.21; Zn 55: -2.46 2.15 1.03; Ga 30: 0.13 -1.47 3.20; In 0: 0.65 1.97 2.87; O 141: 1.70 2.85 -1.56; Zn 67: -0.46 0.44 -3.71; Zn 69: -2.31 2.18 -2.03; O 145: -1.80 -1.07 -3.14; O 110: 1.95 -1.01 3.09; O 96: -0.43 0.38 3.83; Ga 28: -2.84 -0.98 2.47; O 160: 1.38 3.45 1.25", "atoms": [{"line": "O 1s of atom 98", "is": "a hydroxyl's O", "neighbours_(and_how_many_O_each_metal_has)": "Ga at 1.85 Å (4 O), In at 2.11 Å (6 O); H at 1.003 Å", "from_the_defect_Å": 1.0, "in_the_perfect_film": "Ga at 1.83 Å (4 O), In at 2.06 Å (5 O), Zn at 2.19 Å (5 O)", "moved_from_there_Å": 0.59, "initial-state_shift_in_r²SCAN_eV": 0.34, "of_which_the_change_from_the_perfect_film_eV": 0.77, "shift_with_the_hole_eV": {"r²SCAN": 0.98, "LAK": 1.09, "HSE06": 1.0}}, {"line": "Zn 2p of atom 67", "is": "the most changed metal within 4 Å", "neighbours": "O at 1.91, 1.94, 2.06 and 2.10 Å; nearest metal Zn at 2.77 Å", "from_the_defect_Å": 3.77, "in_the_perfect_film": "O at 1.96, 1.97, 2.11, 2.17 and 2.19 Å; nearest metal Zn at 2.86 Å", "moved_from_there_Å": 0.23, "initial-state_shift_in_r²SCAN_eV": 0.5, "of_which_the_change_from_the_perfect_film_eV": 0.36, "shift_with_the_hole_eV": {"r²SCAN": 0.3, "LAK": 0.29, "HSE06": 0.3}}], "other_atoms_within_4_Å": {"columns": "the atom (and its neighbours), its distance from the defect in Å, its initial-state shift in r²SCAN, and the change in that from the perfect film, in eV", "rows": ["O 87 (InGa2) 1.57 -0.01 0.08", "Ga 20 (4 O) 2.55 -0.05 0.28", "Ga 49 (4 O) 2.55 0.14 0.07", "In 15 (6 O, was 5 O) 2.62 -0.30 -0.27", "O 146 (Ga3) 2.64 0.30 0.10", "O 151 (In2Ga, was InGaZn) 2.78 -0.68 -0.04", "Ga 40 (5 O) 2.89 0.01 0.30", "O 100 (GaZn2) 2.91 0.02 0.25", "O 82 (Ga2Zn) 3.28 0.23 0.16", "Ga 41 (5 O) 3.32 -0.10 -0.05", "O 164 (Ga2Zn) 3.37 -0.18 0.00", "O 95 (InZn3) 3.40 -0.21 0.39", "O 112 (In2GaZn) 3.43 -0.18 -0.43", "Zn 55 (4 O) 3.43 -0.16 0.13", "Ga 30 (5 O) 3.52 -0.10 0.17", "In 0 (6 O) 3.54 -0.20 -0.06", "O 141 (Ga2Zn) 3.67 0.35 0.19", "Zn 69 (4 O) 3.77 0.36 0.11", "O 145 (Ga2Zn2) 3.77 -0.01 0.35", "O 110 (Ga3, was InGa3) 3.79 0.15 0.20", "O 96 (In2Ga2) 3.87 -0.33 0.03", "Ga 28 (4 O) 3.88 0.10 0.06", "O 160 (In2GaZn) 3.92 0.15 0.20"]}, "initial-state_shifts_in_r²SCAN_of_the_cell's_98_O_other_than_a_hydroxyl's": {"mean_change_from_the_perfect_film_of_the_13_within_4_Å_eV": 0.11, "greatest_eV": {"here": 0.75, "at_the_same_sites_in_the_perfect_film": 0.82}, "number_over_+0.8_eV": {"here": 0, "at_the_same_sites_in_the_perfect_film": 1}}, "rough_addition_to_the_shifts_beside_the_defect_if_it_were_alone,_with_no_background_or_free_carriers,_as_a_point_charge_in_the_film's_calculated_static_permittivity_eV": 0.21, "mean_seconds_for_one_hole_on_16_vCPUs,_with_the_last_two_starting_from_r²SCAN's_orbitals": {"the start in PBEsol": 374, "r²SCAN": 812, "LAK": 768, "HSE06": 4086}, "run_times": ["r²SCAN ground state, with core levels and field gradients, in VASP, 2 runs (171 to 172 atoms): 745 to 746 s each on 16 vCPUs (AMD EPYC, Intel Xeon).", "single points with a core hole in r²SCAN, then LAK, then HSE06, in VASP, 2 runs (172 atoms): 5,983 to 6,104 s each on 16 vCPUs (Intel Xeon).", "LAK ground state, with core levels and field gradients, in VASP (172 atoms): 1,288 s on 16 vCPUs (AMD EPYC).", "HSE06 ground state, with core levels and field gradients, in VASP (172 atoms): 3,636 s on 16 vCPUs (AMD EPYC)."]}